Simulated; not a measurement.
{"material": "amorphous Si₁₈Ge₁₃Se₄₇Te₂₂", "family": "infrared chalcogenide glasses", "design": {"base": "Se", "second": "Te", "second_percent": 22, "third": "Si", "third_percent": 18, "fourth": "Ge", "fourth_percent": 13}, "nominal_atomic_percent": {"Ge": 13.0, "Se": 47.0, "Si": 18.0, "Te": 22.0}, "method": "A learned potential (a NEP) cooled 6 melts of about 100 atoms (starting temperature 1200 K) at 0.7 K/ps, under 0.3 GPa, and another, PET-MAD, annealed them. r²SCAN+rVV10 then relaxed each glass's atoms and volume at 0 K. The melts were cooled under a load, which was chosen to bring six trial glasses near their measured densities. So fast a quench leaves more disorder than a real glass has, and the composition may really crystallise or unmix. VASP then calculated the cells in r²SCAN+rVV10 at one k-point, without spin. A cell counts as relaxed if no force is over 0.15 eV/Å. A learned potential proposes how the ions follow a strain or a field, and directions in which it slides are pinned. That can leave one cell's modulus a fifth too high. The moduli are Voigt's averages, an upper bound. Neighbours are counted within 0.4 Å of the sum of their covalent radii but not across four-membered rings, and their means are over the atoms. The mean bond length averages each kind of bond's median. The formation energy is from the elements' crystals and molecules, whose runs had their own cutoff and k-meshes, with no correction. The electrons' responses are plain r²SCAN's. The spectrum is of independent electrons on a finer mesh, with the empty bands raised by HSE06's shift. Tauc's line is fitted where α is 100,000 to 400,000 per cm. The index is at 1550 nm, from that spectrum alone. The index leaves out the defects' absorption, below the Tauc gap or under 0.25 eV in r²SCAN. A nearly gapless cell's index can be a fifth from the others'.", "check_against_measurements": {"summary": "Against measurements on chalcogenide films and glasses, this method's mean error, and its root-mean-square error in a change, were: density 3% low and 4% (32 cases, and 1 with no value); Young's modulus 14% low and 20% (32 cases); index 7% high and 11% (18 cases); dielectric constant κ 4% high and 24% (8 cases, and 2 with no value); Tauc gap 22% low and 29% (27 cases). Over amorphous materials of all sorts, they were 1% high and 2% for 50 bond lengths, and 1% high and 13% for 53 coordination numbers. Between like materials the Tauc gap did no better than predicting no change. There were too few cases to judge dielectric constant κ. No formation energy or thermal conductivity was compared.", "properties": {"density": {"bar": "met", "least_change_taken_as_resolved": "10%"}, "Young's modulus": {"bar": "missed, with an error in a change of 20%, against a bar of 13% and 44% for predicting no change", "least_change_taken_as_resolved": "22%"}, "refractive index": {"bar": "missed, with an error in a change of 11%, against a bar of 3.5% and 22% for predicting no change", "least_change_taken_as_resolved": "13%"}, "mean bond length": {"bar": "missed, with an error in a change of 2.7% among films, against a bar of 2% and 22% for predicting no change", "least_change_taken_as_resolved": "4%"}, "mean coordination number": {"bar": "missed, with an error in a change of 13% (15% among films), against a bar of 10% and 69% for predicting no change", "least_change_taken_as_resolved": "17%"}}, "failed": {"Tauc gap, between like materials": "an error in a change of 29%, against a bar of 9% and 24% for predicting no change"}}, "remarks": ["Tauc's line is fitted to the cells' mean r²SCAN spectrum of independent electrons, raised by that much, where α is 100,000 to 400,000 cm⁻¹."], "density_g_per_cm3": {"mean": 4.149, "standard_error": 0.031, "cells": 6}, "youngs_modulus_gpa": {"mean": 15.962, "standard_error": 0.677, "cells": 6}, "refractive_index": {"mean": 2.754, "standard_error": 0.049, "cells": 4}, "tauc_gap_ev": {"mean": 1.145, "standard_error": 0.056, "cells": 4}, "mean_coordination": {"mean": 2.65, "standard_error": 0.011, "cells": 6}, "mean_bond_length_angstrom": {"mean": 2.42, "standard_error": 0.004, "cells": 6}, "formation_energy_ev_per_atom": {"mean": -0.219, "standard_error": 0.004, "cells": 6}, "reuss_lower_bound_on_youngs_modulus_gpa": 13.488, "neighbours": {"Ge": {"Ge": {"number": 0.179, "median_distance_angstrom": 2.534}, "Se": {"number": 2.115, "median_distance_angstrom": 2.402}, "Te": {"number": 1.462, "median_distance_angstrom": 2.624}}, "Se": {"Ge": {"number": 0.585, "median_distance_angstrom": 2.402}, "Si": {"number": 1.362, "median_distance_angstrom": 2.289}, "Te": {"number": 0.067, "median_distance_angstrom": 2.613}}, "Si": {"Se": {"number": 3.556, "median_distance_angstrom": 2.289}, "Te": {"number": 0.435, "median_distance_angstrom": 2.529}}, "Te": {"Ge": {"number": 0.864, "median_distance_angstrom": 2.624}, "Se": {"number": 0.144, "median_distance_angstrom": 2.613}, "Si": {"number": 0.356, "median_distance_angstrom": 2.529}, "Te": {"number": 0.864, "median_distance_angstrom": 2.779}}}, "spectrum": {"note": "Near and below the gap it includes the defect states that so fast a quench leaves.", "photon_energy_ev": [0.1, 0.6, 1.1, 1.6, 2.1, 2.6, 3.1, 3.6, 4.1], "epsilon_2": [0.0, 2.296, 0.604, 1.523, 2.946, 4.389, 5.527, 5.931, 6.215]}, "notes_on_the_results": {"remarks": ["Cell 1 gave no response to a field. The electrons didn't reach self-consistency.", "Cell 3 gave no response to a field. The electrons didn't reach self-consistency.", "Cell 4 gave no response to a field. Its gap in r²SCAN is under 0.25 eV, which is too narrow for a finite field.", "HSE06's highest filled and lowest empty levels at Γ, which may be a defect's, lie 1.16, 1.12, 1.17, 0.17 eV apart in the cells. It puts the six levels on each side of the gap 0.45 eV further apart, on average, than r²SCAN does.", "The cells' own indices are 2.892, 2.723, 2.668, 2.730, and those cells' mean density is 4.167 g/cm³."]}, "run_times": ["melt and quench on a learned NEP in LAMMPS, and an anneal on PET-MAD-S 1.6, 6 runs (100 atoms): 1,164 to 1,375 s each on 4 vCPUs (AMD EPYC).", "r²SCAN+rVV10 relaxation in VASP, 6 runs (100 atoms): 798 to 1,440 s each on 16 vCPUs (AMD EPYC).", "r²SCAN response to a field in VASP, with no result, 3 runs: 124 to 8,610 s each on 16 vCPUs (AMD EPYC).", "r²SCAN+rVV10 elastic constants in VASP, 6 runs (100 atoms): 877 to 3,072 s each on 16 vCPUs (AMD EPYC).", "HSE06 levels in VASP, 4 runs (100 atoms): 154 to 1,009 s each on 16 vCPUs (AMD EPYC, Intel Xeon).", "r²SCAN optical spectrum in VASP, 4 runs (100 atoms): 622 to 1,215 s each on 16 vCPUs (AMD EPYC, Intel Xeon).", "r²SCAN response to a field in VASP (100 atoms): 2,161 s on 16 vCPUs (AMD EPYC).", "r²SCAN+rVV10 force constants in VASP (100 atoms): 485 s on 16 vCPUs (AMD EPYC)."]}